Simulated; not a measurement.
{"formula": "BaRhIrGe2", "space_group": "I-4m2", "property": "plasma frequency and Fermi velocity", "method": {"name": "r²SCAN", "program": "The DFT code and BoltzTraP2 26.3.1", "known_error": "In our tests on 28 metals, its plasma frequencies missed the measured ones by 13% in the median and were mostly too high, most of all in the magnets Fe and FeSn, at 1.7 and 2.6 times the measured."}, "notes": ["BoltzTraP2 interpolated the bands from 525 irreducible k-points. The sums over the Fermi surface are at 300 K, without spin–orbit coupling. The plasma frequency is Drude's, unscreened. All electrons are taken to have one mean free path λ, which isn't calculated. Correlations that make electrons heavier are left out."], "structure": {"cell": {"a": 4.188, "c": 12.196}, "sites": [["Ba", "2a", 0, 0, 0], ["Rh", "2c", 0, 0.5, 0.25], ["Ir", "2d", 0, 0.5, 0.75], ["Ge", "4e", 0, 0, 0.3526]], "relaxed_in": "r²SCAN", "starting_structure": "a calculated one from the Open Quantum Materials Database"}, "values": {"plasma_frequency_eV": 3.04, "rms_fermi_velocity_1e5_m_per_s": 5.98, "resistivity_times_mean_free_path_1e-16_ohm_m2": 32.9, "lowest_plasma_frequency_eV": 2.59, "highest_plasma_frequency_eV": 3.79, "resistivity_times_mean_free_path_along_best_axis_1e-16_ohm_m2": 24.2, "resistivity_times_mean_free_path_along_worst_axis_1e-16_ohm_m2": 40.1}, "ground_state": {"method": "r²SCAN", "program": "dft", "energy_above_hull_meV_per_atom": 0, "magnetic_order": "none"}, "notes_on_the_results": {"notes": ["The plasma frequency is 2.59 eV in the ab plane and 3.79 along c, with a root mean square of 3.04. On their own k-mesh, these sums have 0.21 states per eV and atom at the Fermi level.", "The resistivity times λ is 40.1 × 10⁻¹⁶ Ω m² in the ab plane and 24.2 along c, with a harmonic mean of 32.9."]}, "run_times": {"this_property": ["r²SCAN single point with band energies, 4 runs (5 atoms, 400 k-points): from 22 s (bands at 87 k-points) to 48 s (bands at 320 k-points) on 4 vCPUs (AMD EPYC), summing to 2.3 min.", "r²SCAN single point with band energies (5 atoms, 400 k-points, bands at 525 k-points): 13 s on 16 vCPUs (AMD EPYC).", "BoltzTraP2, band interpolation and Boltzmann transport, 3 runs (5 atoms, 5 bands): from 5 s (87 irreducible k-points) to 7 s (525 irreducible k-points) on 4 vCPUs (AMD EPYC), summing to 17 s.", "Together these used 14 vCPU-minutes."]}}